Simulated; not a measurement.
{"title": "Selective deposition: Ru(tmm)(CO)₃ [tricarbonyl(trimethylenemethane)ruthenium] on a layer of the inhibitor hexyne [3-hexyne] on bare TiN(100)", "layer": {"each_molecule_binds_by": "hexyne → C₆H₉* + ½ H₂", "molecules_in_the_full_cell": 5, "molecules_per_nm2": 2.8, "note": "The layer is taken as given here, whether or not it would form and last at a process's temperature."}, "notation": "A star marks what is bound to the surface, and an inhibitor's group is written as its formula in square brackets.", "series": [{"series": "Selective deposition: Ru(tmm)(CO)₃ [tricarbonyl(trimethylenemethane)ruthenium] on a layer of hexyne [3-hexyne] on each surface", "what_changes": "the surface"}, {"series": "Selective deposition: each precursor on a layer of hexyne [3-hexyne] on bare TiN(100)", "what_changes": "the precursor"}, {"series": "Selective deposition: Ru(tmm)(CO)₃ [tricarbonyl(trimethylenemethane)ruthenium] on a layer of each inhibitor on bare TiN(100)", "what_changes": "the inhibitor"}], "method": {"slab": "The slab was cut from the bulk crystal, with 4 atomic layers. The lowest 2 are held at the bulk's places. Its pattern was then repeated in a wider cell. Learned potentials proposed the layer's packing. For this record DFT relaxed all but the 80 held atoms of the slab's 235 (Ti₈₀C₃₀H₄₅N₈₀), in a periodic cell of 13.36 by 13.36 Å at 90° (1.78 nm²) that is 27.5 Å high. Those atoms and that height are the full layer's.", "dft": "Plane-wave PAW DFT, with a cutoff of 540 eV (around which the plane waves fade out), a 2×2 mesh of k-points shifted from Γ by 0.5 and 0.5 of a step, Gaussian smearing of 0.2 eV and a dipole correction. Each gas is one molecule in a box, at the same cutoff. Structures were converged on r²SCAN+rVV10's own forces, to 0.05 eV/Å, or at worst 0.1, unless a doubt says otherwise, by our optimiser, in which a learned potential only chooses the next point. Each energy is then a single point with a search for lower electronic states, magnetic ones included. The values in optB88-vdW and rev-vdW-DF2 are such single points on r²SCAN+rVV10's structures, and not those methods' own minima or saddles.", "search": "The structures were proposed by the potential PET-MAD (PET-MAD-S 1.6, learned from r²SCAN without spin), with D3(BJ) added. For binding, the whole precursor was dropped on the layer from up to 40 starts, and the lowest were briefly annealed with the layer. A reaction's own start counts as bound too, unless the potential's way in to it has a hump that would hinder it. A lower start behind such a hump is noted, or listed as a reaction if it binds by over 1.8 eV. Each search's energies count from the lowest, in DFT, of a few forms of the layer alone, among them any lower one that it had itself made. These reactions were searched, unless a note says otherwise: the sort that is fastest on the clean face and up to two others, at the roomiest places that the layer leaves, and the likeliest of a few sorts of attack on the inhibitor. For each, the precursor was lowered into the layer from up to 40 starts, held with its bonds half made, and annealed. The lowest structures were climbed to saddles, or scanned along those bonds. Where the top was low, the precursor was also drawn back out by stages, to look for a higher point on its way in. DFT then converged the best path's top and its products, but didn't follow the path between them. A saddle has a negative curvature in DFT along the reacting bonds, and may have soft unstable motions besides. Where none was reached, the top is a structure that springs held, without the springs' energy, which can lie above or below the true saddle. Where the way in has a top too, the values are for the one whose free energy at 500 K is estimated to be higher, and each rate takes whichever is higher by its own method and temperature. A second learned potential also annealed some of the best structures, and its structure is used where DFT found that clearly lower. A lower pose or path, or another reaction altogether, may exist.", "warnings": "The optimiser's points go through the program's interface for dynamics, which can warn of a trajectory's energy whenever the search jumps to an unrelated structure. A real change of electronic state at a given structure shows against its single point, and is then listed as a doubt.", "states": "All of these are r²SCAN+rVV10's, unless a key names another method. An atom's number is its place in the cell, and a bonded neighbour is any atom within about 1.3 times the sum of the covalent radii, which at a saddle can be a mere contact. Energies count from the surface before the step, with any arriving gas far away. Atoms' moments are Hirshfeld's. The dipole is the whole cell's, and is positive where its positive end is on top. The room above a site is the mean distance to the inhibitors' nearest heavy atom from points 1.5, 3 and 4.5 Å above it, each counted up to 6 Å. Positions are those of the precursor and the atoms that hold it, with the vacuum along +z.", "rates": "Rates are by transition-state theory, from each named method's energies on r²SCAN+rVV10's structures, with a value for each temperature. The spread is the range of the methods' logarithms. rev-vdW-DF2 and optB88-vdW are close kin, so their agreement shows little. Gases are ideal, with their translation, rigid rotation, symmetry number and spin. Estimated vibrations come from a rule of ours, which turns a gas's rigid motions into soft vibrations and is fitted to calculated ones, so their prefactors are only typical ones. On 919 calculated states, most of them outside that fit, it misses the free energy's thermal part by 12% on average (about 13-fold in a rate at 280 °C), and by far more with bulky ligands, so it's shifted to match a like calculated state where there is one. For a bulky precursor that is bonded or reacting on an insulator's layer, that shift instead comes from fits of ours to how tightly its structure is held, made on about 4,000 calculated states. With each face left out in turn, they miss those states' thermal part by 5% on average (about threefold in a rate at 250 °C). They're less sure in the most crowded states, and at a top that is no saddle. On a conductor's layer the same fits are used, and are less sure, since they were made on insulators. They're corrected there by half of their mean miss on the clean face, for that precursor or else for others. Every site is taken to cover 0.2 nm², to match the calculated one, to ignore its neighbours and to trap each molecule that strikes it while it's empty. Desorption follows from that by detailed balance. “At once” marks a constant over kT/h, about 10¹³ s⁻¹, where this theory fails and no spread is given. A reaction's rate is how fast an unreacted site is converted for good, if that were its only reaction. A product can fall back until its by-product leaves, or until a further step uses it up, which is assumed to take a second. Only the time that a site spends unreacted is counted, so a rate can exceed that step's. The rate includes the wait for a molecule, so it can't exceed the collisions, and methods that all reach that limit may still differ on the barrier. Tunnelling, other conformers and a weakly bound molecule's free gliding are left out, so the spread isn't the whole error. These are single steps on an ideal face, and not rates of growth."}, "known_errors": ["This method's transition states missed our check against measurements: r²SCAN+rVV10 put 18 of 19, mostly of small molecules on silicon and metals, lower against the gas than experiments do, and was off by 0.38 eV on average (76% of their mean size, or 3.7 decades in a rate at 250 °C), and rev-vdW-DF2 by 0.30 eV (59%). A second check judged r²SCAN+rVV10's mean errors by pass marks that we fixed beforehand. Its measurements are mostly of small molecules, and its desorptions mostly of weakly bound ones, near 200 K. The 55 free-energy barriers to desorption from metals were 22% off, mostly too high, which passes, but is no better than guessing one value for all (rev-vdW-DF2 was 30% off, mostly too low, and misses). Without Au and Ag r²SCAN+rVV10's error is 32%, which would miss. The 31 on bare oxides and graphite were 18% off, which passes (rev-vdW-DF2 was 29% off, and misses). The 20 prefactors of desorption were 1.5 decades off, mostly too high, which only just passes, but is no better than guessing one value for all. The 16 free-energy barriers to a first reaction on metals were 26% off, mostly too low, which misses (rev-vdW-DF2 was 26% off, mostly too low, and misses). The 14 free-energy barriers to a layer's decomposition on metals were 51% off, mostly too high, which misses, and is no better than guessing one value for all (rev-vdW-DF2 was 50% off, and misses). The worst was four times too high, in a perfect layer that left its fragments no free site, and 3 more layers gave no value. The 10 chances that a precursor reacts at a collision were 4.2 decades off, too high in 8, which misses, and is no better than guessing one value for all (rev-vdW-DF2 was 4.0 decades off, too high in 8, and misses). About half of those references are our estimates from the dose that saturates a face, whereas the calculation is for its best site. The 12 chances that H₂ or CH₄ reacts at a collision with a metal were 1.6 decades off, too high in 12, which passes (rev-vdW-DF2 was 1.0 decades off, too high in 10, and passes). The 43 full layers' densities were 27% off, which misses. On metals the outcome was right for 42 of 43 molecules that react on heating, and 18 of 27 that leave whole, which misses. Another 5 of its slowest cases hadn't ended. No rate was checked for a precursor of Mo, Ru or Hf, on a native oxide, or for any precursor on a layer.", "The layer is one packing in a small periodic cell, on an ideal slab, and a missing molecule repeats in every cell. A real layer has a range of gaps, and boundaries and dirt, and can spread aside to make room. A co-reactant can also change it, as by hydrolysing a silane's remaining ligands. So these numbers don't say whether a real film grows. No barrier in a layer has been checked against a measurement.", "Forty cases on layers were searched again, from another seed and with twice the effort. In r²SCAN+rVV10, 76 bound states moved by 0.06 eV on average (5% of the binding), and three were lower by 0.2 to 0.9 eV. 126 reactions' tops moved by 0.15 eV (13% of their mean distance from the gas's level): 12 were lower by 0.2 to 1.3 eV, and 14 higher by 0.2 to 1.0. So the fastest rate at 250 °C moved over a hundredfold on 17 of 75 faces. Both searches share their potentials and their rules for sites, and can miss the same path.", "Outside the rates, energies are electronic ones, extrapolated to no smearing, with no zero-point, thermal or entropy terms and no spin–orbit coupling. They hold for this slab and coverage, and the slab's size wasn't varied for this case.", "These are calculated steps on ideal slabs, and no forecast of whether or where a film grows, even where the methods agree. A rule that we built on such steps called 22 of 50 published cases of selective deposition rightly (44%), where always saying “no selectivity” gets 25."], "on_the_full_layer": {"the_layer_alone": {"room_above_the_roomiest_site_Å": 3.0, "work_function_eV": 3.19, "dipole_e_Å": -0.67}, "binding": {"doubts": ["Some of these results are doubtful; see the notes after them."], "value": {"quantity": "adsorption energy of the whole precursor, which is negative where it binds", "eV": {"r²SCAN+rVV10": -0.59, "optB88-vdW": -0.66, "rev-vdW-DF2": -0.39}, "agreement": "The slab's 3 methods with dispersion agree on the sign, and span 0.27 eV, or 46% of r²SCAN+rVV10's value."}, "held_by": "bonding of its O to the face's Ti", "shortest_distances_Å": {"its O to the face's Ti": 2.5}, "height_of_its_Ru_above_the_undisturbed_layer's_highest_heavy_atom_Å": 0.6, "bader_charge_of_the_bound_molecule_e": -0.04, "notes": ["optB88-vdW's values are less sure, since the program warned of the bound precursor (density in vacuum).", "rev-vdW-DF2's values are less sure, since the program warned of the bound precursor (density in vacuum)."], "notes_on_the_results": {"doubts": ["The program warned of the electronic state or energy of the bound precursor (density in vacuum)."]}}, "reactions": [{"sort": "scission of its Ru–CO bond", "equation": "Ru(tmm)(CO)₃ → Ru(tmm)(CO)₂* + CO*"}], "not_searched": ["No attack on the inhibitor was searched, since none of the usual sorts suits it and this precursor.", "The clean face's reaction Ru(tmm)(CO)₃ → C₇H₅O₃Ru* + H*, by C–H scission, with the H going to the face's N wasn't searched here.", "The clean face's reaction Ru(tmm)(CO)₃ → RuC₇H₆O₃*, with new covalent bonds wasn't searched here."], "rates": {"celsius": [150, 250, 350], "gas_pressure_Pa": 10, "log10_collisions_with_a_site_per_second": [4.2, 4.2, 4.1], "the_whole_molecule": {"vibrations": "estimated", "entropy_of_adsorption_J_per_mol_K_at_250_C_and_1_bar": -192, "desorption": {"log10_prefactor_per_second_at_250_C": 18.0, "arrhenius_activation_energy_eV_at_250_C": {"r²SCAN+rVV10": 0.52, "optB88-vdW": 0.59}, "log10_rate_constant_per_second": {"r²SCAN+rVV10": [11.8, 13.0, "at once"], "rev-vdW-DF2": ["at once", "at once", "at once"], "optB88-vdW": [11.0, 12.4, "at once"]}}, "log10_share_of_sites_taken_if_it_did_not_react": {"r²SCAN+rVV10": [-7.6, -8.9, -9.7], "rev-vdW-DF2": [-10.0, -10.8, -11.3], "optB88-vdW": [-6.8, -8.2, -9.1], "spread": [3.2, 2.6, 2.2]}}, "reactions": [{"equation": "Ru(tmm)(CO)₃ → Ru(tmm)(CO)₂* + CO*"}]}}, "on_the_layer_with_one_molecule_missing": {"the_layer_alone": {"room_above_the_roomiest_site_Å": 3.6, "work_function_eV": 3.14, "dipole_e_Å": -0.61}, "binding": {"doubts": ["Some of these results are doubtful; see the notes after them."], "value": {"quantity": "adsorption energy of the whole precursor, which is negative where it binds", "eV": {"r²SCAN+rVV10": -0.86, "optB88-vdW": -0.98, "rev-vdW-DF2": -0.69}, "agreement": "The slab's 3 methods with dispersion agree on the sign, and span 0.29 eV, or 34% of r²SCAN+rVV10's value."}, "held_by": "bonding of its O to the face's Ti", "shortest_distances_Å": {"its O to the face's Ti": 2.25}, "height_of_its_Ru_above_the_undisturbed_layer's_highest_heavy_atom_Å": 0.2, "bader_charge_of_the_bound_molecule_e": -0.08, "notes_on_the_results": {"doubts": ["The program warned of the electronic state or energy of the bound precursor (density in vacuum)."]}}, "reactions": [{"sort": "scission of its Ru–CO bond", "equation": "Ru(tmm)(CO)₃ → Ru(tmm)(CO)₂* + CO*", "outcome": "Its products didn't keep their bonds as DFT relaxed them."}], "not_searched": ["No attack on the inhibitor was searched, since none of the usual sorts suits it and this precursor.", "The clean face's reaction Ru(tmm)(CO)₃ → C₇H₅O₃Ru* + H*, by C–H scission, with the H going to the face's N wasn't searched here.", "The clean face's reaction Ru(tmm)(CO)₃ → RuC₇H₆O₃*, with new covalent bonds wasn't searched here."], "rates": {"celsius": [150, 250, 350], "gas_pressure_Pa": 10, "log10_collisions_with_a_site_per_second": [4.2, 4.2, 4.1], "the_whole_molecule": {"vibrations": "estimated", "entropy_of_adsorption_J_per_mol_K_at_250_C_and_1_bar": -181, "desorption": {"log10_prefactor_per_second_at_250_C": 17.4, "arrhenius_activation_energy_eV_at_250_C": {"r²SCAN+rVV10": 0.78, "rev-vdW-DF2": 0.62, "optB88-vdW": 0.91}, "log10_rate_constant_per_second": {"r²SCAN+rVV10": [8.0, 9.8, 11.0], "rev-vdW-DF2": [10.0, 11.5, 12.4], "optB88-vdW": [6.6, 8.7, 10.1], "spread": [3.4, 2.8, 2.3]}}, "log10_share_of_sites_taken_if_it_did_not_react": {"r²SCAN+rVV10": [-3.8, -5.7, -6.9], "rev-vdW-DF2": [-5.8, -7.3, -8.3], "optB88-vdW": [-2.4, -4.5, -5.9], "spread": [3.4, 2.8, 2.4]}}}, "notes_on_the_results": {"doubts": ["No reaction with lasting products was found, which doesn't show that there is none."]}}, "run_times": ["annealing of the layer with the learned potential PET-MAD and D3(BJ), 2 runs (220 to 235 atoms): 536 to 1,223 s each on 16 vCPUs (AMD EPYC, Intel Xeon).", "search for the precursor's poses on the layer with the learned potential PET-MAD and D3(BJ), 2 runs (237 to 252 atoms): 1,011 to 1,840 s each on 16 vCPUs (AMD EPYC, Intel Xeon).", "search for the precursor's reaction in the layer with the learned potential PET-MAD and D3(BJ), 2 runs (237 to 252 atoms): 4,266 to 5,067 s each on 16 vCPUs (AMD EPYC, Intel Xeon).", "r²SCAN+rVV10 relaxation of a molecule in the DFT code, with the learned potential PET-MAD choosing the steps (17 atoms): 42 s on 8 vCPUs (AMD EPYC).", "r²SCAN+rVV10 single point of a molecule in the DFT code, with a search for lower electronic states (17 atoms): 45 s on 8 vCPUs (AMD EPYC).", "r²SCAN+rVV10 relaxation, with the learned potential PET-MAD choosing the steps, 14 runs (220 to 252 atoms): 100 to 1,573 s each on 16 vCPUs (AMD EPYC, Intel Xeon).", "anneals by molecular dynamics, and relaxations with a learned potential, and not DFT, 6 runs (237 to 252 atoms): 148 to 212 s each on one shared H100.", "r²SCAN+rVV10 single point, with a search for lower electronic states, 8 runs (220 to 252 atoms): 1,094 to 1,998 s each on 16 vCPUs (AMD EPYC, Intel Xeon).", "r²SCAN+rVV10 search for a saddle in the DFT code, with the learned potential PET-MAD choosing the steps, 4 runs (237 to 252 atoms): 2,293 to 7,606 s each on 16 vCPUs (AMD EPYC, Intel Xeon).", "r²SCAN+rVV10 search for a saddle in the DFT code, with the learned potential PET-MAD choosing the steps (252 atoms): 9,754 s on 32 vCPUs (Intel Xeon).", "r²SCAN+rVV10 single point, with a search for lower electronic states (252 atoms): 601 s on 32 vCPUs (AMD EPYC).", "rev-vdW-DF2 single point, with a search for lower electronic states, 5 runs (220 to 252 atoms): 363 to 697 s each on 16 vCPUs (AMD EPYC, Intel Xeon).", "optB88-vdW single point, with a search for lower electronic states, 5 runs (220 to 252 atoms): 603 to 2,037 s each on 16 vCPUs (AMD EPYC, Intel Xeon).", "rev-vdW-DF2 single point of a molecule in the DFT code, with a search for lower electronic states (17 atoms): 36 s on 8 vCPUs (AMD EPYC).", "optB88-vdW single point of a molecule in the DFT code, with a search for lower electronic states (17 atoms): 38 s on 8 vCPUs (AMD EPYC).", "rev-vdW-DF2 single point, with a search for lower electronic states (252 atoms): 780 s on 32 vCPUs (AMD EPYC).", "optB88-vdW single point, with a search for lower electronic states (252 atoms): 560 s on 32 vCPUs (AMD EPYC)."]}